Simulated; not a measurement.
{"formula": "CaMoO4", "space_group": "I4_1/a", "property": "the gap in a hybrid whose exact exchange follows the crystal's screening at every distance", "method": {"name": "a range-separated dielectric-dependent hybrid, starting from the crystal as relaxed in r²SCAN", "program": "dft", "run_in": "DD-RSH-CAM with spin–orbit coupling", "in_general": "DD-RSH-CAM (Chen et al., 2018, Phys. Rev. Materials 2, 073803) has full exact exchange at short range, and at long range a share 1/ε∞, by r²SCAN. Elements beyond Ni bring spin–orbit coupling, except beside some lanthanides. Zero-point motion is omitted. On 37 semiconductors without O or Cu, at measured cells, its mean error was 0.16 eV, and plain HSE06's 0.22. Many oxides' gaps are 0.5 to 1 eV too wide. The DFT code gives the permittivity, the screening and the levels. Our own scripts fit the range, and find the band edges, taking levels between the k-mesh's points from a like hybrid of shorter range.", "caveats": ["Where a band edge is made of d levels whose shell isn't full, DD-RSH-CAM's gap can be far too wide: by 1 to 3 eV in the monoxides from MnO to NiO (Liu et al., 2020, J. Phys.: Condens. Matter 32, 015502). In our tests it is 0.7 eV too wide in TiO₂, whose shell is empty, and in LiCoO₂, whose cobalt has no moment, it is 6.5 eV where HSE06 gives 4.2."]}, "notes": ["The DFT code calculated the crystal as relaxed in r²SCAN, with no atom moved, and made its orbitals self-consistent in the dielectric-dependent hybrid DD-RSH-CAM. Here its share of exact exchange falls from 100% at short range to 26.7% at long range, and the rest is PBE's. The share is half way down when two electrons are 0.34 Å apart.", "Where a band edge is made of d levels whose shell isn't full, DD-RSH-CAM's gap can be far too wide: by 1 to 3 eV in the monoxides from MnO to NiO (Liu et al., 2020, J. Phys.: Condens. Matter 32, 015502). In our tests it is 0.7 eV too wide in TiO₂, whose shell is empty, and in LiCoO₂, whose cobalt has no moment, it is 6.5 eV where HSE06 gives 4.2."], "structure": {"origin_choice": 2, "cell": {"a": 5.226, "c": 11.383}, "sites": [["Ca", "4a", 0, 0.25, 0.125], ["Mo", "4b", 0, 0.25, 0.625], ["O", "16f", 0.1506, 0.0075, 0.7097]], "relaxed_in": "r²SCAN", "starting_structure": "a measured one from the Crystallography Open Database"}, "values": {"band_gap_by_DD-RSH-CAM_in_eV": 6.42, "excess_of_the_least_direct_gap_over_the_band_gap_by_DD-RSH-CAM_in_eV": 0, "electronic_permittivity_by_r²SCAN": 3.75, "inverse_range_of_the_screening_in_Å⁻¹": 1.42}, "notes_on_the_results": {"notes": ["The share at long range is the inverse of the electronic permittivity, which by perturbation theory in r²SCAN is 3.75, the mean of the principal values 3.74, 3.74 and 3.75.", "The inverse range, μ = 1.42 Å⁻¹, is fitted to the screening, as calculated at 654 wavevectors in the random-phase approximation on r²SCAN's bands.", "Band gap in DD-RSH-CAM, with spin–orbit coupling: 6.42 eV, direct, at Γ. Without the coupling the band gap is the same."]}, "run_times": {"this_calculation": ["r²SCAN DFPT permittivity and Born charges with their ground state (12 atoms, 75 k-points): 57 s on 16 vCPUs (Intel Xeon).", "RPA@r²SCAN dielectric matrix at one q-point with its ground state (12 atoms, 9 k-points, 648 empty bands, 150 eV screening cutoff): 7 s on 16 vCPUs (Intel Xeon).", "DD-RSH-CAM single point (12 atoms, 32 k-points): 13 s on 16 vCPUs (Intel Xeon).", "DD-RSH-CAM's screened stand-in single point with band energies (12 atoms, 32 k-points, bands at 2 k-points): 19 s on 16 vCPUs (AMD EPYC).", "r²SCAN+SOC single point with band energies (12 atoms, 36 k-points, with a search for the band edges over many further k-points): 34 s on 16 vCPUs (Intel Xeon).", "DD-RSH-CAM+SOC single point (12 atoms, 32 k-points): 74 s on 16 vCPUs (Intel Xeon).", "Together these used 54 vCPU-minutes."]}}